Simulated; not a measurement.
{"formula": "InSnO2F", "space_group": "P4mm", "property": "infrared spectrum", "method": {"name": "r²SCAN+rVV10, from the harmonic vibrations at Γ and the Born charges, with the response to a field in r²SCAN", "program": "dft", "known_error": "In our tests of r²SCAN on 200 measured infrared and Raman lines of 41 crystals, half of the frequencies were within 1.6% and nine in ten within 7%, soft ones worst, but no intensity was compared with a measurement."}, "notes": ["By symmetry, the optical modes are B1, seen in Raman spectra alone; and 3A1 + 4E, seen in both Raman and infrared spectra.", "Only a few kinds of bond are examined in naming a mode's motion, so it may also stretch others.", "The lines are at their harmonic, transverse frequencies. Stability away from Γ wasn't calculated. Intensities are areas, averaged over directions and for a mole of the formula as it's written. A relative one has the largest as 100, and is null where symmetry forbids the line. Brackets give the direction of the field that is absorbed. Only the main shares of the kinetic energy are given.", "The values leave out spin–orbit coupling.", "The remaining notes are on the crystal's structure and ground state.", "The gap of an oxide of Zn, Cd, In or tetravalent Sn in r²SCAN+rVV10 is often half the real one."], "structure": {"cell": {"a": 3.966, "c": 4.829}, "sites": [["In", "1a", 0, 0, 0], ["Sn", "1b", 0.5, 0.5, 0.3931], ["O", "2c", 0.5, 0, 0.1491], ["F", "1a", 0, 0, 0.5771]], "relaxed_in": "r²SCAN+rVV10", "starting_structure": "a calculated one from the Open Quantum Materials Database"}, "values": {"infrared_active_lines": 7, "strongest_line_cm-1": 267, "its_intensity_km_per_mol": 1217, "total_intensity_km_per_mol": 3157, "highest_polar_longitudinal_frequency_cm-1": 646, "lines": [{"frequency_cm-1": 91, "symmetry": "E (⊥ c)", "relative_intensity": 59, "raman_active": true, "kinetic_energy": "Sn 50%, F 28%"}, {"frequency_cm-1": 145, "symmetry": "E (⊥ c)", "relative_intensity": 13, "raman_active": true, "kinetic_energy": "F 60%, In 31%"}, {"frequency_cm-1": 181, "symmetry": "A1 (∥ c)", "relative_intensity": 0, "raman_active": true, "kinetic_energy": "Sn 51%, In 43%"}, {"frequency_cm-1": 267, "symmetry": "E (⊥ c)", "relative_intensity": 100, "raman_active": true, "kinetic_energy": "O 84%"}, {"frequency_cm-1": 304, "symmetry": "B1", "relative_intensity": null, "raman_active": true, "kinetic_energy": "O 100%"}, {"frequency_cm-1": 362, "symmetry": "A1 (∥ c)", "relative_intensity": 53, "raman_active": true, "kinetic_energy": "O 70%"}, {"frequency_cm-1": 464, "symmetry": "A1 (∥ c)", "relative_intensity": 2, "raman_active": true, "kinetic_energy": "F 74%, O 19%", "motion": "stretches In–F"}, {"frequency_cm-1": 607, "symmetry": "E (⊥ c)", "relative_intensity": 33, "raman_active": true, "kinetic_energy": "O 94%", "motion": "stretches In–O"}]}, "ground_state": {"method": "r²SCAN+rVV10", "program": "dft", "energy_above_hull_meV_per_atom": 100, "magnetic_order": "none"}, "notes_on_the_results": {"notes": ["The Born charges, as means over directions and each element's atoms, are 3.38 for In, 3.02 for Sn, −2.39 for O and −1.63 for F. A line's dipole needn't follow from the mean Born charges, since their principal values run from 1.82 to 3.63 for Sn and from −3.12 to −1.72 for O."]}, "run_times": {"this_property": ["r²SCAN+rVV10 finite-difference Γ-point phonons with their ground state (5 atoms, 192 k-points): 28 s on 16 vCPUs (Intel Xeon).", "r²SCAN DFPT permittivity and Born charges with their ground state (5 atoms, 192 k-points, further k-points of its own for the field's response): 58 s on 4 vCPUs (Intel Xeon).", "Together these used 11 vCPU-minutes."]}}